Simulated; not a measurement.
{"series": "Guests making the same hops into vacancies of amorphous TaN, in which only the guest changes", "guest": "Mg", "host": "amorphous TaN", "what": "One Mg atom on a site of Ta, hopping into a vacancy of that site's element beside it. A real glass needn't diffuse by vacancies, which can close up, above all when it's warm.", "method": "Plane-wave PAW DFT in our DFT code, in neutral cells at the host's own lattice, with a Gaussian smearing of 0.1 eV and no vibrational terms. r²SCAN relaxed the atoms to about 0.025 eV/Å, and ran climbing-image elastic bands to 0.06, at the one k-point (¼, ¼, ¼) and without the program's default test that a top has only one unstable direction. Its energies are single points with a search for lower electronic states, on a shifted 2×2×2 mesh, with a smooth cutoff centred on 510 eV, and are extrapolated to no smearing. PBEsol and RPBE have the same structures, scaled to the host's volume in that functional, with no relaxation or search of their own, so a very low barrier can come out negative. They start from r²SCAN's state, or for a foreign guest from V to Ni afresh, with a moment on it.", "search": "The learned potential PET-MAD-S 1.6 tried 24 random vacancies, each with up to three of its nearest like atoms. 23 stayed open at both ends of a hop with a barrier, and each took its easiest such hop. r²SCAN ran 12 of them for the host's own atom, and these are among those that it confirmed. So they aren't a fair sample of all its sites, and probably favour that atom over a guest. A guest starts from that atom's band. The potential also relaxed three bowed paths for it, and r²SCAN ran the lowest that went another way, if that was about as low. Other neighbours' hops, and the vacancy's way back round the guest, weren't tried.", "definitions": "The substitution energy is that of exchanging a host atom for the guest, with both elements as reservoirs. It and the binding count from any lower state to which the host relaxed once its atom was put back (host_settled_by_eV). A vacancy's formation energy is against its own element too. The binding is positive where the guest makes the vacancy cheaper to form. The barrier is the path's top over its start. The activation over the host's own atom is the guest's barrier, less that atom's on the same hop and less the binding. An element's reference is its crystal, relaxed in each functional: hexagonal close-packed Mg; body-centred cubic Ta. A rate is (kT/h) exp(−barrier/kT), with that prefactor assumed, for a guest that is already at the start. It ignores the hop back, and so is no rate of diffusion. Neighbours lie within 0.45 Å of the sum of the two covalent radii. Charges and volumes are Bader's, and are null where the program warned of unstable basins at or beside the guest, and for Be, whose charges proved erratic. Moments are Hirshfeld's, and in a host that is otherwise no magnet a small one on the cell alone may be an artefact. atoms_near lists those within 3.6 Å of the guest, by their x, y and z from it in Å. band is at the one k-point, and gives each image's distance of the guest from its start in Å, and its energy in eV. Of the other bands, an unfinished one was usually stopped as too high, so its top is no saddle, and one to no well ends under 0.05 eV below its top. band's_warnings are the program's own codes. estimated_change_at_a_relaxed_volume_eV comes from the pressures and the bulk modulus, and isn't included in any value.", "lab_check": "This sort of host hasn't been checked. In metallic glasses, changes between guests in the main method's mean activation over the host's own atom missed those in measured activation energies of diffusion by 105% of their size.", "known_errors": "Sites differ, and one guest's barriers in one host scatter by a median 60% of their mean. A missed path leaves a barrier too high. Twice as many bowed paths from another seed moved 48 barriers by a mean of 0.000 eV (0.0% of their mean size). Going from the one k-point to the mesh moved 1309 barriers of voids and vacancies by a mean of 0.05 eV (5% of their mean size), and a 3×3×3 mesh then moved 16 voids' barriers by a mean of 0.02 eV (1% of their mean size). VASP's r²SCAN, on the same structures, differed from 23 barriers by a mean of 0.005 eV (0.5% of their mean size). The test of a top's order left 13 voids' barriers unchanged, 12 of them in metallic glasses. Three more, in trial cells of nitrides, gave no comparison, as the repeat found a lower start. No larger cell was tried.", "the_host": {"cells": "3 periodic cells with no surface, chosen from four or five for a low energy and no strong Bragg peak, though so small a cell can be partly ordered or demixed. Learned potentials quenched them from the melt (NEP89, under 1 GPa, at about 600 K/ps; PET-MAD-S 1.6 at about 300 K/ps), with springs to keep hot anions from pairing. The learned PET-MAD-S 1.6 annealed each briefly and kept whichever of 430 or more local disturbances, swaps of unlike atoms among them, lowered it, and r²SCAN relaxed it to about zero stress. Such a glass can still settle further, and a deposited film can be more porous, less pure or crystalline.", "atoms_in_a_cell": {"N": 56, "Ta": 56}, "in_r²SCAN_without_spin": {"density_g_cm3": 13.41, "one_cell's_rough_bulk_modulus_GPa": 250, "states_at_the_Fermi_level_per_eV_and_atom": 0.26, "mean_Bader_charges_e": {"N": -1.7, "Ta": 1.7}}}, "over_the_hops": {"on_Ta_sites": {"substitution_energy_eV": {"count": 4, "mean": {"r²SCAN": 0.44, "PBEsol": 0.77, "RPBE": 0.4}, "r²SCAN's_range": [0.2, 0.75], "r²SCAN's_standard_error": 0.12, "methods'_agreement_beyond_0.05_eV": {"on_each_member's_sign": {"agree": 4, "disagree": 0}, "on_each_pair's_order": {"agree": 3, "disagree": 2, "too_close_to_tell": 1}}}, "binding_to_the_vacancy_eV": {"count": 2, "mean": {"r²SCAN": 0.42, "PBEsol": 0.47, "RPBE": 0.4}, "r²SCAN's_range": [-0.02, 0.87], "r²SCAN's_standard_error": 0.44, "methods'_agreement_beyond_0.05_eV": {"on_each_member's_sign": {"agree": 1, "disagree": 0, "too_close_to_tell": 1}, "on_each_pair's_order": {"agree": 1, "disagree": 0}}}, "barrier_eV": {"count": 3, "mean": {"r²SCAN": 0.3, "PBEsol": 0.29, "RPBE": 0.28}, "r²SCAN's_range": [0.16, 0.48], "r²SCAN's_standard_error": 0.1, "methods'_agreement_beyond_0.05_eV": {"on_each_member's_sign": {"agree": 3, "disagree": 0}, "on_each_pair's_order": {"agree": 1, "disagree": 0, "too_close_to_tell": 2}}}, "activation_over_the_host's_own_atom_eV": {"count": 2, "mean": {"r²SCAN": -2.13, "PBEsol": -2.14, "RPBE": -2.05}, "r²SCAN's_range": [-2.92, -1.34], "r²SCAN's_standard_error": 0.79, "methods'_agreement_beyond_0.05_eV": {"on_each_member's_sign": {"agree": 2, "disagree": 0}, "on_each_pair's_order": {"agree": 1, "disagree": 0}}}}}, "hops": [{"hop": 1, "cell": 1, "between_sites_of": "Ta", "no_binding": "Beside the vacancy the guest led to an arrangement that is lower for the host's own atom too, and that gain would count as binding.", "doubts": ["Some of these results are doubtful; see the notes after them."], "barrier_eV": {"r²SCAN": 0.48, "PBEsol": 0.34, "RPBE": 0.43}, "end_over_start_eV": {"r²SCAN": 0.44, "PBEsol": 0.32, "RPBE": 0.34}, "substitution_energy_eV": {"r²SCAN": 0.51, "PBEsol": 0.77, "RPBE": 0.5}, "barrier_of_the_host's_own_atom_eV": {"r²SCAN": 1.26, "PBEsol": 1.33, "RPBE": 1.25}, "vacancy's_formation_energy_with_no_guest_eV": {"r²SCAN": 1.42, "PBEsol": 1.67, "RPBE": 1.04}, "log10_of_the_hop's_rate_per_s": {"100 °C": {"r²SCAN": 6.3, "PBEsol": 8.3, "RPBE": 7.0, "spread": 2.0}, "400 °C": {"r²SCAN": 9.5, "PBEsol": 10.6, "RPBE": 9.9, "spread": 1.1}}, "in_r²SCAN": {"with_no_vacancy": {"distance_from_the_site_Å": 0.1, "neighbours": {"N": {"count": 5, "shortest_Å": 2.05, "mean_Å": 2.17}, "Ta": {"count": 9, "shortest_Å": 2.91, "mean_Å": 3.1}}, "charge_e": 1.71, "volume_Å³": 4.7, "moment_μB": 0.0}, "at_the_start": {"neighbours": {"N": {"count": 5, "shortest_Å": 2.04, "mean_Å": 2.17}, "Ta": {"count": 8, "shortest_Å": 2.99, "mean_Å": 3.18}}, "charge_e": 1.72, "volume_Å³": 5.1, "moment_μB": 0.0, "atoms_near": "N -1.32 -0.68 -1.41; N -0.91 1.58 0.98; N 1.87 1.09 0.32; N 1.32 -1.63 -0.65; N -1.19 -1.41 1.45; Ta 0.64 2.90 0.28; Ta -2.29 0.34 1.89; Ta 0.32 -2.84 0.97; Ta -0.09 -2.20 -2.11; Ta 2.99 -0.93 0.49; N 1.81 -1.67 2.12; Ta -2.64 -1.96 -0.25; Ta 0.34 -0.77 3.33; Ta 2.49 -0.74 -2.32; N 1.99 1.30 -2.62"}, "at_the_top": {"neighbours": {"N": {"count": 4, "shortest_Å": 2.11, "mean_Å": 2.32}, "Ta": {"count": 6, "shortest_Å": 2.87, "mean_Å": 3.18}}, "charge_e": 1.67, "volume_Å³": 6.6, "moment_μB": 0.0, "atoms_near": "N -1.53 -1.45 0.07; N 0.45 -1.33 -1.57; N 2.05 0.63 -1.26; N 1.89 0.39 1.69; N -0.92 0.88 2.33; N 1.33 -2.42 0.75; Ta 0.63 2.21 1.72; Ta 2.33 -1.55 -1.07; Ta -0.22 -2.96 -0.50; N -0.97 3.09 0.55; Ta -2.62 -1.35 -1.64; Ta 1.36 2.67 -1.57; Ta 3.25 1.03 0.31; N -1.82 -0.09 -3.05"}, "moving_most_across_the_top": "the guest", "at_the_end": {"neighbours": {"N": {"count": 3, "shortest_Å": 2.07, "mean_Å": 2.17}, "Ta": {"count": 7, "shortest_Å": 2.96, "mean_Å": 3.16}}, "charge_e": 1.61, "volume_Å³": 6.9, "moment_μB": 0.0}, "jump_Å": 2.35, "neighbours_left_behind": 9, "other_atoms_that_moved_over_1_Å": [], "band": [[0.0, 0.0], [0.0, 0.06], [0.0, 0.07], [0.0, 0.05], [0.2, 0.09], [0.5, 0.19], [0.9, 0.3], [1.2, 0.42], [1.6, 0.49], [2.1, 0.4], [2.4, 0.37]], "other_bands'_tops_eV": ["0.49"], "moved_with_spin": false, "rise_in_the_cell's_pressure_from_start_to_top_GPa": -0.51, "estimated_change_at_a_relaxed_volume_eV": {"barrier": 0.02}}, "notes_on_the_results": {"doubts": ["The end lies under 0.05 eV below the top, on the band or in the single points, so the guest may fall straight back."]}}, {"hop": 2, "cell": 2, "between_sites_of": "Ta", "barrier_eV": {"r²SCAN": 0.27, "PBEsol": 0.29, "RPBE": 0.31}, "end_over_start_eV": {"r²SCAN": -0.36, "PBEsol": -0.23, "RPBE": -0.14}, "substitution_energy_eV": {"r²SCAN": 0.2, "PBEsol": 0.57, "RPBE": 0.31}, "binding_to_the_vacancy_eV": {"r²SCAN": -0.02, "PBEsol": 0.2, "RPBE": 0.06}, "activation_over_the_host's_own_atom_eV": {"r²SCAN": -1.34, "PBEsol": -1.52, "RPBE": -1.43}, "barrier_of_the_host's_own_atom_eV": {"r²SCAN": 1.63, "RPBE": 1.68}, "vacancy's_formation_energy_with_no_guest_eV": {"r²SCAN": 2.39, "PBEsol": 2.97, "RPBE": 1.88}, "log10_of_the_hop's_rate_per_s": {"100 °C": {"r²SCAN": 9.3, "PBEsol": 9.0, "RPBE": 8.7, "spread": 0.6}, "400 °C": {"r²SCAN": 11.2, "PBEsol": 11.0, "RPBE": 10.8, "spread": 0.4}}, "in_r²SCAN": {"with_no_vacancy": {"distance_from_the_site_Å": 0.0, "neighbours": {"N": {"count": 5, "shortest_Å": 2.03, "mean_Å": 2.13}, "Ta": {"count": 9, "shortest_Å": 2.97, "mean_Å": 3.1}}, "charge_e": 1.71, "volume_Å³": 4.6, "moment_μB": 0.0}, "at_the_start": {"neighbours": {"N": {"count": 4, "shortest_Å": 2.01, "mean_Å": 2.12}, "Ta": {"count": 8, "shortest_Å": 3.14, "mean_Å": 3.31}}, "charge_e": 1.72, "volume_Å³": 5.4, "moment_μB": 0.0, "atoms_near": "N -1.70 1.08 -0.07; N 1.64 -0.11 -1.17; N -1.09 -1.89 0.30; N 1.54 0.84 1.40; N -0.74 0.38 2.67; N 1.92 -1.84 1.08; Ta 3.10 -0.19 0.42; N 0.41 2.21 -2.30; Ta 1.40 -0.75 2.82; Ta -0.64 -2.79 -1.55; Ta 0.36 2.20 2.38; Ta -1.26 3.04 0.08; Ta 0.42 -3.14 1.19; Ta -1.75 -1.48 2.49; Ta -2.68 1.35 1.84; N 0.72 3.39 0.60"}, "at_the_top": {"neighbours": {"N": {"count": 3, "shortest_Å": 1.96, "mean_Å": 2.11}, "Ta": {"count": 6, "shortest_Å": 3.08, "mean_Å": 3.34}}, "charge_e": 1.73, "volume_Å³": 6.0, "moment_μB": 0.0, "atoms_near": "N 1.90 -0.23 -0.42; N -1.55 0.98 0.69; N -0.89 -2.00 1.01; N 0.56 2.02 -1.49; N 1.78 0.79 2.17; N 0.50 -1.96 -2.27; Ta -0.45 -2.94 -0.81; Ta -1.07 2.94 0.83; N -2.72 0.11 -1.90; Ta 2.52 -1.42 -1.75; N 2.13 -1.93 1.85; Ta 2.48 1.41 -1.90; Ta -3.14 1.37 -0.43; N -0.53 0.27 3.43; Ta 3.27 -0.29 1.17"}, "moving_most_across_the_top": "the guest", "at_the_end": {"neighbours": {"N": {"count": 5, "shortest_Å": 2.1, "mean_Å": 2.24}, "Ta": {"count": 7, "shortest_Å": 3.15, "mean_Å": 3.24}}, "charge_e": 1.74, "volume_Å³": 5.3, "moment_μB": 0.0}, "jump_Å": 1.97, "neighbours_left_behind": 8, "other_atoms_that_moved_over_1_Å": [], "band": [[0.0, 0.0], [0.1, 0.03], [0.3, 0.11], [0.6, 0.24], [0.8, 0.26], [0.9, 0.24], [1.3, 0.04], [1.6, -0.07], [1.7, -0.15], [1.9, -0.23], [2.0, -0.28]], "moved_with_spin": false, "rise_in_the_cell's_pressure_from_start_to_top_GPa": -0.18, "estimated_change_at_a_relaxed_volume_eV": {"barrier": 0.0}}}, {"hop": 3, "cell": 2, "between_sites_of": "Ta", "no_barrier": "The guest hardly rests at its start, as its path rises by under 0.05 eV, on the band or in the single points.", "no_binding": "The pair falls from its start with hardly any barrier, so that is no resting place.", "substitution_energy_eV": {"r²SCAN": 0.31, "PBEsol": 0.86, "RPBE": 0.2}, "barrier_of_the_host's_own_atom_eV": {"r²SCAN": 1.21, "PBEsol": 1.28, "RPBE": 1.1}, "vacancy's_formation_energy_with_no_guest_eV": {"r²SCAN": 2.35, "PBEsol": 2.76, "RPBE": 1.87}, "in_r²SCAN": {"with_no_vacancy": {"distance_from_the_site_Å": 0.3, "neighbours": {"N": {"count": 5, "shortest_Å": 2.01, "mean_Å": 2.18}, "Ta": {"count": 9, "shortest_Å": 2.77, "mean_Å": 3.12}}, "charge_e": 1.7, "volume_Å³": 4.8, "moment_μB": 0.0}, "at_the_start": {"neighbours": {"N": {"count": 5, "shortest_Å": 1.95, "mean_Å": 2.22}, "Ta": {"count": 8, "shortest_Å": 2.78, "mean_Å": 3.18}}, "charge_e": 1.71, "volume_Å³": 5.1, "moment_μB": 0.0, "atoms_near": "N 0.98 1.67 -0.22; N -1.72 1.18 -0.34; N 0.53 -1.54 -1.43; N 0.70 -2.05 1.12; N -0.85 0.31 2.27; Ta -0.75 -2.67 -0.23; Ta -0.43 2.81 -1.00; Ta 2.20 -2.06 -0.34; N 1.83 -0.29 2.47; Ta -3.15 -0.17 -0.13; N -2.35 -1.93 0.91; Ta -1.84 2.07 1.58; N 3.13 -0.26 -0.78; Ta 3.05 0.59 1.22; Ta 0.73 1.42 3.06; Ta 0.13 -1.33 3.25; N -0.53 0.02 -3.55"}}}, {"hop": 4, "cell": 3, "between_sites_of": "Ta", "barrier_eV": {"r²SCAN": 0.16, "PBEsol": 0.25, "RPBE": 0.08}, "end_over_start_eV": {"r²SCAN": -1.01, "PBEsol": -1.01, "RPBE": -1.02}, "substitution_energy_eV": {"r²SCAN": 0.75, "PBEsol": 0.89, "RPBE": 0.59}, "binding_to_the_vacancy_eV": {"r²SCAN": 0.87, "PBEsol": 0.74, "RPBE": 0.74}, "activation_over_the_host's_own_atom_eV": {"r²SCAN": -2.92, "PBEsol": -2.76, "RPBE": -2.67}, "barrier_of_the_host's_own_atom_eV": {"r²SCAN": 2.21, "PBEsol": 2.28, "RPBE": 2.02}, "vacancy's_formation_energy_with_no_guest_eV": {"PBEsol": 2.16, "RPBE": 1.32}, "log10_of_the_hop's_rate_per_s": {"100 °C": {"r²SCAN": 10.8, "PBEsol": 9.5, "RPBE": 11.8, "spread": 2.3}, "400 °C": {"r²SCAN": 12.0, "PBEsol": 11.3, "RPBE": 12.5, "spread": 1.2}}, "in_r²SCAN": {"with_no_vacancy": {"distance_from_the_site_Å": 0.1, "neighbours": {"N": {"count": 4, "shortest_Å": 2.03, "mean_Å": 2.26}, "Ta": {"count": 11, "shortest_Å": 2.77, "mean_Å": 3.14}}, "charge_e": 1.66, "volume_Å³": 5.2, "moment_μB": 0.0}, "at_the_start": {"neighbours": {"N": {"count": 5, "shortest_Å": 2.15, "mean_Å": 2.28}, "Ta": {"count": 10, "shortest_Å": 2.93, "mean_Å": 3.23}}, "charge_e": 1.7, "volume_Å³": 5.6, "moment_μB": 0.0, "atoms_near": "N 1.02 -1.89 0.00; N -1.38 0.71 -1.63; N 2.05 0.60 0.75; N -1.92 0.65 1.20; N 0.18 -0.59 2.31; N 1.32 0.23 -2.58; Ta -0.51 1.29 2.58; Ta -2.93 0.08 -0.53; Ta 1.52 -1.65 -2.00; Ta 2.65 1.04 -1.14; N -0.52 -2.24 -2.08; Ta -1.89 -1.26 2.21; Ta 1.06 -2.41 2.05; Ta 3.07 -1.31 0.39; Ta 1.84 2.59 1.29; Ta -1.38 -0.64 -3.16; N -0.12 3.12 1.61; N -1.02 -3.01 1.59; Ta 2.15 0.10 2.83"}, "at_the_top": {"neighbours": {"N": {"count": 4, "shortest_Å": 2.05, "mean_Å": 2.26}, "Ta": {"count": 7, "shortest_Å": 2.91, "mean_Å": 3.17}}, "charge_e": 1.72, "volume_Å³": 5.9, "moment_μB": 0.0}, "moving_most_across_the_top": "the guest", "at_the_end": {"neighbours": {"N": {"count": 5, "shortest_Å": 2.12, "mean_Å": 2.19}, "Ta": {"count": 8, "shortest_Å": 2.92, "mean_Å": 3.2}}, "charge_e": 1.72, "volume_Å³": 5.3, "moment_μB": 0.0}, "jump_Å": 2.64, "neighbours_left_behind": 10, "other_atoms_that_moved_over_1_Å": [], "band": [[0.0, 0.0], [0.1, 0.04], [0.2, 0.0], [0.3, -0.04], [0.7, 0.1], [1.1, 0.17], [1.6, 0.07], [2.0, -0.26], [2.4, -0.64], [2.6, -0.92], [2.6, -0.97]], "band's_warnings": ["neb_end_point"], "moved_with_spin": false, "rise_in_the_cell's_pressure_from_start_to_top_GPa": 0.55, "estimated_change_at_a_relaxed_volume_eV": {"barrier": 0.0}}}], "run_times": ["r²SCAN relaxations and elastic bands in our DFT code, for a hop into a vacancy, 8 runs (111 atoms): 29 to 79 s each on one H200.", "searches for lower electronic states, and single points in r²SCAN, PBEsol and RPBE, in our DFT code, 13 runs (111 to 112 atoms): 40 to 142 s each on one H200.", "a search for paths on the learned potential PET-MAD-S 1.6, 4 runs (111 atoms): 566 to 1,156 s each on 4 vCPUs (AMD EPYC).", "r²SCAN relaxations in our DFT code, of a guest on the host's site, 4 runs (112 atoms): 240 to 804 s each on 8 vCPUs (AMD EPYC, Intel Xeon).", "r²SCAN relaxation of an element's crystal in our DFT code, 2 runs (1 to 2 atoms): 7 to 11 s each on 8 vCPUs (AMD EPYC).", "PBEsol relaxation of an element's crystal in our DFT code, 2 runs (1 to 2 atoms): 6 to 8 s each on 8 vCPUs (AMD EPYC).", "RPBE relaxation of an element's crystal in our DFT code, 2 runs (1 to 2 atoms): 7 to 9 s each on 8 vCPUs (AMD EPYC).", "searches for lower electronic states, and single points in r²SCAN, PBEsol and RPBE, in our DFT code, 2 runs (112 atoms): 44 s each on one H100."]}